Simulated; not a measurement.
{"film": "amorphous In–Zn oxide (In:Zn = 2:1)", "defect": "an oxygen vacancy", "method": "Plane-wave PAW DFT in VASP 6.6.1, with the potentials In_d, Ga_d_GW, Zn, O and H, at 450 eV, in a periodic amorphous cell of about 72 metal atoms, made self-consistent at the one k-point (¼, ¼, ¼). Each run begins with a rough one in PBEsol, which in a charged cell gives a BRMIX warning, as it starts from neutral atoms. Every run is a single point at a structure that r²SCAN relaxed in our DFT code, in a cell that a learned potential had quenched. A defect's structure is a minimum from a search about one site. It needn't be the lowest there, nor its charge the stable one. The cell has one defect for about 100 O, and a uniform background cancels any charge. Its O are matched to the perfect film's by the least movement, which also names any vacant site, and a distance from the defect is from the nearest of that site and its H. r²SCAN and LAK are meta-GGAs, and HSE06 is a screened hybrid. A quadrupole coupling, as NMR sees it, is C_Q = eQV_zz/h, where V_zz is the largest principal value in size of the electric field gradient at the nucleus, with the atoms at rest and no spin. η is that tensor's asymmetry, from 0 to 1, and near 1 the sign of C_Q means little. Q is 2.85783 for ²H, −25.58 for ¹⁷O, 772 for ¹¹⁵In, 107 for ⁷¹Ga and 122 for ⁶⁷Zn, in mb (Pyykkö, Mol. Phys. 116, 1328, 2018), the last good to 8%. The cores are frozen, so their polarisation is left out. The atoms described are any H, any hydroxyl's O, the nearest metal to any H on metal and, where electrons are trapped, the nearby metal or pair of metals whose spheres gain most s electrons in r²SCAN. Beside an H, those must also match the metals that hold the electrons in our DFT code. If that leaves no O or no metal, the most changed one is added, which is that within 4 Å whose 1s level the defect moves most, up or down. In, Ga and Zn count as bonded to O within 2.65, 2.35 and 2.5 Å, and to H within 2.45, 2.2 and 2.25, and H to O within 1.3.", "film's_making": "The film is modelled by 8 cubic, periodic and stoichiometric cells of 168 atoms, with no surface and no hydrogen of their own. A learned potential cooled each from a melt, at 30 K/ps from 1,900 to 700 K, at no pressure. Most compositions were cooled more slowly, but those like this one then tend to crystallise. r²SCAN relaxed the cells to zero pressure, though a cube keeps a shear stress of about 1 GPa, and aged them: it put a vacancy (neutral, and +2) or a proton at each O, or a hydride beside each metal atom, relaxed, undid that and relaxed again, and kept any form that was over 0.04 eV lower with no O–O or metal–metal bond. A wider search can still find lower ones. A sputtered or ALD film isn't made so, and its structure may differ.", "known_errors": "Against PySCF's r²SCAN with all electrons in 11 small molecules, the gradients at In, Ga and Zn were on average 10 to 12% too small with the usual potentials, and 2 to 4% with semicore ones, which free the next s and p shells. With either they were about 4% too small at O, and 3% too large at H. In four cells of amorphous InGaZnO₄, semicore potentials raised In's by 10%, Ga's by 9% and Zn's by 4%. No value here is corrected for that. In five defects' cells with the usual potentials, a cutoff of 600 eV or four k-points moved an element's in r²SCAN by under 1% on average. No larger cell was tried, and no second code has repeated a film.", "lab_check": "Against seven measured couplings of Zn, Ga and O in crystalline oxides and hydroxides, r²SCAN's median miss was 20%, which misses our bar of 15%, LAK's 20% and HSE06's 18%. r²SCAN's were 20 to 26% too small at three Ga, 43% at the one Zn, and up to 17% too large at three O. With semicore potentials, which we tried afterwards, its median miss was 18%. We found none at In or H, or in a film.", "series": "Quadrupole couplings: oxygen vacancies in amorphous In–Zn oxide (In:Zn = 2:1)", "cell": {"name": "cell 5, site 156", "atoms_with_no_defect": "In48 Zn24 O96", "side_Å": 12.98, "film's_density_g/cm³": 6.48}, "charge": "+2", "metals_about_the_vacant_site_in_the_perfect_film": "In4", "atoms_within_4_Å_of_the_defect_or_described_below,_by_their_numbers_in_this_cell,_xyz_in_Å": "the vacant site: 0.00 0.00 0.00; O 98: -0.69 -2.01 0.31; In 16: 1.80 0.47 1.46; In 41: 0.76 -1.92 -1.18; O 147: 2.28 -0.87 -0.11; O 148: 0.01 0.59 2.55; In 2: -0.71 -1.35 2.23; O 161: 1.20 2.52 0.85; In 31: -1.97 1.98 -0.90; O 117: -1.51 0.80 -2.50; O 133: -3.47 0.78 -0.05; O 110: -0.29 3.14 -1.69; O 157: -1.97 2.85 0.94; Zn 71: -0.31 3.00 2.02; O 162: -2.77 -0.65 2.26; O 103: -0.50 -2.35 -2.84; Zn 49: -3.54 -1.11 0.44; O 149: 1.18 -2.38 2.65; O 165: -3.02 -2.18 -1.13; Zn 50: 0.41 2.08 -3.27; In 4: -2.30 -1.02 -3.02; Zn 70: -1.88 -3.45 -0.21", "about_this_form": ["A wider search in r²SCAN has since found a lower form at this site and charge."], "nuclei": [{"nucleus": "¹⁷O of atom 147", "is": "the most changed O within 4 Å", "neighbours_(and_how_many_O_each_metal_has)": "In at 2.12 Å (5 O), In at 2.13 Å (5 O), In at 2.42 Å (5 O), In at 2.49 Å (6 O)", "from_the_defect_Å": 2.44, "in_the_perfect_film": "In at 2.16 Å (6 O), In at 2.19 Å (6 O), In at 2.20 Å (6 O), In at 2.39 Å (5 O)", "moved_from_there_Å": 0.33, "in_the_perfect_film_in_r²SCAN": {"C_Q_MHz": 4.25, "η": 0.25}, "C_Q_MHz": {"r²SCAN": 4.62, "LAK": 4.23, "HSE06": 4.93}, "η": {"r²SCAN": 0.23, "LAK": 0.29, "HSE06": 0.21}}, {"nucleus": "⁶⁷Zn of atom 70", "is": "the most changed metal within 4 Å", "neighbours": "O at 1.94, 1.94, 1.97 and 1.99 Å; nearest metal Zn at 2.94 Å", "from_the_defect_Å": 3.94, "in_the_perfect_film": "O at 1.89, 1.92, 1.97 and 2.01 Å; nearest metal Zn at 3.00 Å", "moved_from_there_Å": 0.09, "in_the_perfect_film_in_r²SCAN": {"C_Q_MHz": 21.4, "η": 0.18}, "C_Q_MHz": {"r²SCAN": 21.7, "LAK": 22.0, "HSE06": 22.1}, "η": {"r²SCAN": 0.57, "LAK": 0.57, "HSE06": 0.6}}], "other_atoms_within_4_Å": {"columns": "the atom (and its neighbours), its distance from the defect in Å, C_Q in MHz in the perfect film in r²SCAN, the same here in r²SCAN, LAK and HSE06, and η here in r²SCAN", "rows": ["O 98 (In2Zn, was In2Zn2) 2.15 2.15 5.04 4.74 5.23 0.48", "In 16 (5 O, was 6 O) 2.37 -130 -210 -209 -221 0.36", "In 41 (5 O, was 6 O) 2.38 123 314 310 333 0.08", "O 148 (In3Zn) 2.61 4.48 4.41 4.07 4.67 0.52", "In 2 (5 O, was 6 O) 2.70 -185 68 68 71 0.69", "O 161 (In2Zn2) 2.92 3.89 4.10 3.78 4.32 0.28", "In 31 (5 O) 2.94 106 443 438 465 0.61", "O 117 (In3Zn, was In4) 3.03 2.92 -2.76 -2.44 -2.98 0.82", "O 133 (In3Zn) 3.56 -2.14 3.00 2.77 3.23 0.27", "O 110 (In2Zn2) 3.58 -2.02 2.01 1.98 2.02 0.17", "O 157 (In3Zn) 3.59 1.73 1.69 1.54 1.78 0.89", "Zn 71 (5 O) 3.63 24.1 28.9 29.5 29.2 0.29", "O 162 (In3Zn) 3.63 1.26 -1.80 -1.76 -1.93 0.65", "O 103 (In4, was In3) 3.72 4.51 2.11 1.96 2.28 0.55", "Zn 49 (4 O) 3.74 17.8 14.4 14.6 14.7 0.46", "O 149 (In3Zn) 3.75 -3.01 3.22 3.03 3.39 0.86", "O 165 (In2Zn2) 3.89 -2.39 -2.33 -2.21 -2.46 0.44", "Zn 50 (5 O, was 4 O) 3.90 -22.3 -26.1 -26.5 -27.2 0.82", "In 4 (6 O) 3.93 -225 -350 -349 -369 0.29"]}, "run_times": ["r²SCAN ground state, with core levels and field gradients, in VASP, 2 runs (167 to 168 atoms): 734 to 785 s each on 16 vCPUs (AMD EPYC).", "LAK ground state, with core levels and field gradients, in VASP (167 atoms): 834 s on 16 vCPUs (Intel Xeon).", "HSE06 ground state, with core levels and field gradients, in VASP (167 atoms): 2,575 s on 16 vCPUs (AMD EPYC)."]}